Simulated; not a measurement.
{"formula": "SrPbTi2O6", "space_group": "Amm2", "property": "Bader charges", "method": {"name": "r²SCAN, with Bader's analysis of the density", "program": "our DFT code", "known_error": "In our tests on over 100 crystals, our DFT code's and VASP's mean charges of an element differed by 0.01 e in the median, and by about 0.3 e at most, in perchlorates, where our DFT code's match a calculation with all the electrons."}, "notes": ["A Bader charge is not an oxidation state: in a salt it's usually smaller, and in an alloy it also counts how the atoms share the space.", "Our own script averages the atoms' charges, and gives any maximum of the density on a bond between two like atoms of a non-metal or metalloid to those atoms.", "The values leave out spin–orbit coupling.", "The remaining notes are on the crystal's structure and ground state.", "The gap in r²SCAN is typically 20 to 30% too narrow, by our tests."], "caution": "The crystal's structure or ground state is in some doubt; see the notes after the results.", "values": {"mean_charges_e": {"Sr": 1.64, "Pb": 1.42, "Ti": 2.31, "O": -1.28}, "mean_basin_volumes_Å3": {"Sr": 15.7, "Pb": 19.1, "Ti": 6.9, "O": 12.5}}, "structure": {"cell": {"a": 3.898, "b": 7.788, "c": 8.167}, "sites": [["Sr", "2a", 0, 0, 0], ["Pb", "2a", 0, 0, 0.4799], ["Ti", "4e", 0.5, 0.2538, 0.2508], ["O", "2b", 0.5, 0, 0.2912], ["O", "2b", 0.5, 0, 0.7766], ["O", "4d", 0, 0.2434, 0.2827], ["O", "4e", 0.5, 0.2338, 0.0321]], "relaxed_in": "r²SCAN", "starting_structure": "a calculated one, made by putting other elements into a structure from the Materials Project or the Crystallography Open Database and relaxing it with the learned potential PET-OMat"}, "ground_state": {"method": "r²SCAN", "program": "our DFT code", "energy_above_hull_meV_per_atom": 6, "magnetic_order": "none"}, "notes_on_the_results": {"notes": ["The remaining notes are on the crystal's structure and ground state.", "The crystal's relaxation moved far from the starting structure."]}, "run_times": {"this_property": ["Our DFT code, r²SCAN single point with Bader charges (10 atoms, 300 k-points): 19 s on 4 vCPUs (Intel Xeon)."]}}